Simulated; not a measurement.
{"material": "amorphous As₄₂Te₃₉Se₁₉", "family": "infrared chalcogenide glasses", "design": {"base": "As", "second": "Se", "second_percent": 19, "third": "Te", "third_percent": 39, "fourth": null, "fourth_percent": 0}, "nominal_atomic_percent": {"As": 42.0, "Se": 19.0, "Te": 39.0}, "method": "A learned potential (a NEP) cooled 6 melts of about 100 atoms (starting temperature 1200 K) at 0.7 K/ps, under 0.3 GPa, and another, PET-MAD, annealed them. r²SCAN+rVV10 then relaxed each glass's atoms and volume at 0 K. The melts were cooled under a load, which was chosen to bring six trial glasses near their measured densities. So fast a quench leaves more disorder than a real glass has, and the composition may really crystallise or unmix. VASP then calculated the cells in r²SCAN+rVV10 at one k-point, without spin. A cell counts as relaxed if no force is over 0.15 eV/Å. A learned potential proposes how the ions follow a strain or a field, and directions in which it slides are pinned. That can leave one cell's modulus a fifth too high. The moduli are Voigt's averages, an upper bound. Neighbours are counted within 0.4 Å of the sum of their covalent radii but not across four-membered rings, and their means are over the atoms. The mean bond length averages each kind of bond's median. The formation energy is from the elements' crystals and molecules, whose runs had their own cutoff and k-meshes, with no correction. The electrons' responses are plain r²SCAN's. The spectrum is of independent electrons on a finer mesh, with the empty bands raised by HSE06's shift. Tauc's line is fitted where α is 100,000 to 400,000 per cm. The index is at 1550 nm, from that spectrum alone. The index leaves out the defects' absorption, below the Tauc gap or under 0.25 eV in r²SCAN. A nearly gapless cell's index can be a fifth from the others'.", "check_against_measurements": {"summary": "Against measurements on chalcogenide films and glasses, this method's mean error, and its root-mean-square error in a change, were: density 3% low and 4% (32 cases, and 1 with no value); Young's modulus 14% low and 20% (32 cases); index 7% high and 11% (18 cases); dielectric constant κ 4% high and 24% (8 cases, and 2 with no value); Tauc gap 22% low and 29% (27 cases). Over amorphous materials of all sorts, they were 1% high and 2% for 50 bond lengths, and 1% high and 13% for 53 coordination numbers. Between like materials the Tauc gap did no better than predicting no change. There were too few cases to judge dielectric constant κ. No formation energy or thermal conductivity was compared.", "properties": {"density": {"bar": "met", "least_change_taken_as_resolved": "10%"}, "Young's modulus": {"bar": "missed, with an error in a change of 20%, against a bar of 13% and 44% for predicting no change", "least_change_taken_as_resolved": "22%"}, "refractive index": {"bar": "missed, with an error in a change of 11%, against a bar of 3.5% and 22% for predicting no change", "least_change_taken_as_resolved": "13%"}, "mean bond length": {"bar": "missed, with an error in a change of 2.7% among films, against a bar of 2% and 22% for predicting no change", "least_change_taken_as_resolved": "4%"}, "mean coordination number": {"bar": "missed, with an error in a change of 13% (15% among films), against a bar of 10% and 69% for predicting no change", "least_change_taken_as_resolved": "17%"}}, "failed": {"Tauc gap, between like materials": "an error in a change of 29%, against a bar of 9% and 24% for predicting no change"}}, "remarks": ["Tauc's line is fitted to the cells' mean r²SCAN spectrum of independent electrons, raised by that much, where α is 100,000 to 400,000 cm⁻¹."], "density_g_per_cm3": {"mean": 5.137, "standard_error": 0.019, "cells": 6}, "youngs_modulus_gpa": {"mean": 18.706, "standard_error": 0.837, "cells": 5}, "refractive_index": {"mean": 4.073, "standard_error": 0.073, "cells": 4}, "static_dielectric_constant": {"mean": 20.894, "standard_error": 0.086, "cells": 3}, "tauc_gap_ev": {"mean": 0.823, "standard_error": 0.034, "cells": 4}, "mean_coordination": {"mean": 2.46, "standard_error": 0.01, "cells": 6}, "mean_bond_length_angstrom": {"mean": 2.583, "standard_error": 0.003, "cells": 6}, "formation_energy_ev_per_atom": {"mean": 0.073, "standard_error": 0.003, "cells": 6}, "reuss_lower_bound_on_youngs_modulus_gpa": 16.569, "neighbours": {"As": {"As": {"number": 1.071, "median_distance_angstrom": 2.506}, "Se": {"number": 0.806, "median_distance_angstrom": 2.424}, "Te": {"number": 1.135, "median_distance_angstrom": 2.653}}, "Se": {"As": {"number": 1.781, "median_distance_angstrom": 2.424}, "Te": {"number": 0.202, "median_distance_angstrom": 2.619}}, "Te": {"As": {"number": 1.222, "median_distance_angstrom": 2.653}, "Se": {"number": 0.098, "median_distance_angstrom": 2.619}, "Te": {"number": 0.778, "median_distance_angstrom": 2.821}}}, "spectrum": {"note": "Near and below the gap it includes the defect states that so fast a quench leaves.", "photon_energy_ev": [0.3, 0.8, 1.3, 1.8, 2.3, 2.8, 3.3, 3.8], "epsilon_2": [0.0, 1.601, 5.375, 10.671, 14.088, 14.858, 14.293, 12.889]}, "notes_on_the_results": {"remarks": ["Cell 1 gave no elastic constants. They came out unstable, which this method's noise can cause.", "Cell 2 gave no response to a field. Its gap in r²SCAN is under 0.25 eV, which is too narrow for a finite field.", "HSE06's highest filled and lowest empty levels at Γ, which may be a defect's, lie 1.02, 0.18, 1.02, 0.70 eV apart in the cells. It puts the six levels on each side of the gap 0.35 eV further apart, on average, than r²SCAN does.", "The cells' own indices are 4.006, 4.283, 3.976, 4.020, and those cells' mean density is 5.148 g/cm³."]}, "run_times": ["melt and quench on a learned NEP in LAMMPS, and an anneal on PET-MAD-S 1.6, 6 runs (100 atoms): 1,246 to 1,586 s each on 4 vCPUs (AMD EPYC).", "r²SCAN+rVV10 relaxation in VASP, 6 runs (100 atoms): 416 to 1,340 s each on 16 vCPUs (AMD EPYC).", "r²SCAN response to a field in VASP, 3 runs (100 atoms): 2,516 to 3,585 s each on 16 vCPUs (AMD EPYC).", "r²SCAN+rVV10 force constants in VASP, 3 runs (100 atoms): 506 to 786 s each on 16 vCPUs (AMD EPYC).", "r²SCAN+rVV10 elastic constants in VASP, with no result: 1,375 s on 16 vCPUs (AMD EPYC).", "HSE06 levels in VASP, 4 runs (100 atoms): 189 to 266 s each on 16 vCPUs (AMD EPYC, Intel Xeon).", "r²SCAN optical spectrum in VASP, 4 runs (100 atoms): 602 to 706 s each on 16 vCPUs (AMD EPYC).", "r²SCAN response to a field in VASP, with no result: 120 s on 16 vCPUs (AMD EPYC).", "r²SCAN+rVV10 elastic constants in VASP, 5 runs (100 atoms): 862 to 1,846 s each on 16 vCPUs (AMD EPYC)."]}